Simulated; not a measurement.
{"formula": "YAg2", "space_group": "I4/mmm", "property": "relaxed structure and ground state", "method": {"name": "revPBE+D3", "program": "dft", "in_general": "The crystal is relaxed with density functional theory in a plane-wave PAW code, using revPBE+D3, with spin. That is revPBE, a GGA functional, with the D3(BJ) correction for dispersion forces. DFT starts from a learned potential's guess (PET-MAD or PET-OMat) where that lies near the starting structure, and from the starting structure too where the guess goes far. A few collinear magnetic orders are tried wherever a moment survives, and the relaxation keeps the starting symmetry unless such an order lowers it. All this is at 0 K, for perfectly ordered crystals, without zero-point energy, spin–orbit coupling or a Hubbard U."}, "values": {"volume_Å3_per_atom": 20.37, "density_g_per_cm3": 8.28, "formation_energy_eV_per_atom": -0.31, "band_gap_eV": 0.0, "magnetic_order": "none"}, "structure": {"cell": {"a": 3.656, "c": 9.142}, "sites": [["Y", "2a", 0, 0, 0], ["Ag", "4e", 0, 0, 0.3295]], "relaxed_in": "revPBE+D3", "starting_structure": "a calculated one from the Materials Project", "before_relaxation": {"space_group": "I4/mmm", "cell": {"a": 3.72, "c": 9.217}, "sites": [["Y", "2a", 0, 0, 0], ["Ag", "4e", 0, 0, 0.3293]]}}, "notes_on_the_results": {"notes": ["Relaxed YAg₂: space group I4/mmm, 3 atoms in the primitive cell, 20.37 Å³ per atom, 8.28 g/cm³", "Neighbours: Y has 10 Ag (2 at 3.01 and 8 at 3.02 Å) and 4 Y at 3.66 Å. Ag has 5 Ag (4 at 2.97 and 1 at 3.12 Å) and 5 Y (1 at 3.01 and 4 at 3.02 Å).", "Formation energy: −0.310 eV per atom, from hcp Y (space group P6_3/mmc) and fcc Ag (space group Fm-3m).", "Magnetism: no moments. No lower state came from starting with parallel spins.", "Band gap (revPBE+D3): none, so it is a metal. The density of states at the Fermi level, averaged over about 0.1 eV, is 0.41 per eV per atom."]}, "run_times": {"this_calculation": ["revPBE+D3 single point, 4 runs (3 atoms): from 4 s (147 k-points, spin-polarised) to 4 s (512 k-points, spin-polarised, light settings) on 4 vCPUs (AMD EPYC), summing to 16 s.", "revPBE+D3 relaxation, 2 runs (3 atoms): 6 s (576 k-points, 6 steps) and 12 s (3,888 k-points, 4 steps) on 4 vCPUs (AMD EPYC).", "revPBE+D3 single point with band energies (3 atoms, 864 k-points, bands at 336 k-points): 7 s on 4 vCPUs (AMD EPYC).", "s-dftd3, D3 dispersion energies at several volumes (3 atoms): 1 s on 4 vCPUs (AMD EPYC).", "Together these used 2.8 vCPU-minutes."]}}